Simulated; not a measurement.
{"formula": "AgRhSe2", "space_group": "C2/m", "property": "orbital make-up of the electronic states", "method": {"name": "r²SCAN, with Löwdin's projections of the states", "program": "our DFT code", "known_error": "In our tests on 61 crystals, our DFT code and VASP agreed within 0.05 eV on a centre and 1 point on a share nine times in ten, but another choice of orbitals often changes a share by 10 to 60% of itself, and typically moves a centre by 0.1 eV, or by 0.3 for an early metal's d and 0.7 for a metal's p."}, "notes": ["Our DFT code projects the states on free atoms' orbitals, made orthogonal by Löwdin's method, and our own script averages over energy, so counts and shares are approximate.", "A shell's centre is the mean energy of the middle 80% of its filled states, over all its element's atoms, and its marks are the means around their 10% and 90% points. Its count includes its share of the bonds, so a formally empty shell has one too.", "Energies are from the valence-band top, and states are counted down to −12 eV, or −17 for Se 4p. A shell may have gaps between its marks, so its centre is a mean and needn't be a level. Weight in a distant band can pull a mark far out, and the centre too.", "The shares of the highest filled and the lowest empty state are means over any states that are degenerate with them. Those within 0.3 eV can differ, since a flatter band nearby can outweigh that state.", "The rest of the states lies in shells that aren't named, such as most elements' outer s, or in no orbital, as between the atoms. Most metals' empty p shells aren't projected on, so their neighbours' counts and shares take in part of that weight.", "These states are calculated without spin–orbit coupling, which would split Se 4p.", "The remaining notes are on the crystal's structure and ground state.", "r²SCAN puts Cu's and Ag's filled d levels too high, so such a compound's gap is typically 0.6 to 1.1 eV too narrow, and can close."], "values": {"filled_shells": {"Ag 4d": {"electrons_per_atom": 9.8, "centre_eV": -3.99, "lower_mark_eV": -5.1, "upper_mark_eV": -2.7}, "Rh 4d": {"electrons_per_atom": 8.0, "centre_eV": -2.51, "lower_mark_eV": -5.1, "upper_mark_eV": -0.8}, "Se 4p": {"electrons_per_atom": 4.5, "centre_eV": -3.55, "lower_mark_eV": -5.8, "upper_mark_eV": -0.7}}, "shares_within_0.3_eV_of_the_valence_band_top_percent": {"Se 4p": 60, "Rh 4d": 31, "Ag 4d": 6, "the rest": 2}, "shares_within_0.3_eV_of_the_conduction_band_bottom_percent": {"Rh 4d": 45, "Se 4p": 21, "Ag 4d": 2, "the rest": 31}, "shares_of_the_highest_filled_state_percent": {"Se 4p": 77, "Rh 4d": 11, "Ag 4d": 10, "the rest": 1}, "shares_of_the_lowest_empty_state_percent": {"Rh 4d": 50, "Se 4p": 13, "Ag 4d": 2, "the rest": 36}}, "structure": {"cell": {"a": 13.888, "b": 3.734, "c": 6.476, "beta": 98.09}, "sites": [["Ag", "4i", 0.0191, 0, 0.2702], ["Rh", "4i", 0.2478, 0, 0.2482], ["Se", "4i", 0.16, 0, 0.8828], ["Se", "4i", 0.3451, 0, 0.6007]], "relaxed_in": "r²SCAN", "starting_structure": "a calculated one from the Alexandria database"}, "ground_state": {"method": "r²SCAN", "program": "our DFT code", "energy_above_hull_meV_per_atom": 37, "magnetic_order": "none"}, "run_times": {"this_property": ["Our DFT code, r²SCAN single point with density of states (8 atoms, 320 k-points, 2,025-point k-mesh for the density of states): 65 s on 16 vCPUs (Intel Xeon)."]}}